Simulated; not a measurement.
{"formula": "VO(PO4)", "space_group": "Cc", "property": "electronic permittivity and Born charges", "method": {"name": "HSE06 perturbation theory, with the ions held, on the structure from r²SCAN", "program": "dft", "known_error": "In our tests of HSE06 on 19 crystals without moments, the electronic permittivity was typically 2% from the measured one, and at worst 35% too low."}, "notes": ["The indices and the reflectance, at normal incidence, hold well below the gap and above the vibrations, and the polarisability is by Clausius and Mossotti's relation. A single permittivity is a mean over directions, and the single index and the reflectance follow from the mean electronic permittivity. The principal indices are listed lowest first, and the birefringence is their spread.", "Tensors have x along a and y in the plane of a and b, and a Born tensor is that of the atom at its site's listed position, with a row for each direction of the field. An element's sites are numbered in the structure's order.", "The structure's stability wasn't tested in HSE06.", "The remaining notes are on the crystal's structure and ground state.", "In our tests on thirteen oxides of pentavalent V, the gap in r²SCAN was from 13% narrower than the measured one to 30% wider, and more often wider."], "structure": {"cell": {"a": 7.241, "b": 6.946, "c": 7.253, "beta": 116.2}, "sites": [["V", "4a", 0, 0.2308, 0], ["P", "4a", 0.2084, 0.3753, 0.7094], ["O", "4a", 0.0482, 0.4936, 0.0433], ["O", "4a", 0.0989, 0.2445, 0.7983], ["O", "4a", 0.1932, 0.1548, 0.1932], ["O", "4a", 0.3059, 0.2461, 0.6056], ["O", "4a", 0.3739, 0.4956, 0.8789]], "relaxed_in": "r²SCAN", "starting_structure": "a calculated one from the Materials Project"}, "values": {"electronic_permittivity": 3.78, "refractive_index": 1.95, "principal_refractive_indices": [1.891, 1.939, 2.004], "birefringence": 0.113, "reflectance_below_the_gap": 0.103, "electronic_polarisability_Å3_per_formula_unit": 9.4, "electronic_permittivity_tensor": [[3.91, 0, -0.19], [0, 3.76, 0], [-0.19, 0, 3.68]], "born_charges_e": [{"site": "V", "mean": 5.12, "tensor": [[5.5, 0.82, -0.63], [1.9, 4.85, -0.1], [-0.46, 1.38, 5.02]]}, {"site": "P", "mean": 5.12, "tensor": [[5.37, -0.07, -0.54], [0.07, 5.11, -0.17], [-0.59, -0.06, 4.89]]}, {"site": "O1", "mean": -2.17, "tensor": [[-1.46, -0.9, -0.3], [-0.78, -3.32, -1.0], [-0.3, -1.21, -1.72]]}, {"site": "O2", "mean": -2.38, "tensor": [[-3.11, -0.94, 1.65], [-1.19, -1.78, 0.76], [1.49, 0.46, -2.24]]}, {"site": "O3", "mean": -1.14, "tensor": [[-1.01, 0.2, -0.87], [0.14, -0.48, 0.31], [-0.89, 0.22, -1.92]]}, {"site": "O4", "mean": -2.32, "tensor": [[-3.63, 0.67, 1.33], [1.08, -1.59, -0.48], [1.39, -0.3, -1.74]]}, {"site": "O5", "mean": -2.25, "tensor": [[-1.66, -0.91, -0.63], [-1.01, -2.78, -1.3], [-0.64, -1.43, -2.29]]}]}, "ground_state": {"method": "r²SCAN", "program": "dft", "energy_above_hull_meV_per_atom": 0, "magnetic_order": "none"}, "run_times": {"this_property": ["HSE06 single point (14 atoms, 32 k-points): 15 s on 16 vCPUs (AMD EPYC).", "HSE06 DFPT permittivity and Born charges with their ground state (14 atoms, 32 k-points, further k-points of its own for the field's response): 67 s on 16 vCPUs (AMD EPYC).", "Together these used 22 vCPU-minutes."]}}